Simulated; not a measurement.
{"material": "amorphous SiO₂/largely crystalline HfO₂ with an oxide layer of 75% Tc and 25% Be", "family": "dipole layers between amorphous silica and largely crystalline hafnia", "design": {"dopant": "Be", "codopant": "Tc", "share": 75}, "added_cations_1e14_per_cm2": {"Be": 1.81, "Tc": 5.44}, "method": "Learned potentials made this structure. NEP89 quenched the two films, and PET-MAD relaxed them, and then, with every mass set to 25 u, melted the middle of the stack at 5000 K, held it at 3200 K for 4.5 ps, cooled it to 1400 K in 9 ps and then to 100 K, and relaxed it. r²SCAN at 500 eV (PAW, Γ point, dipole correction) then relaxed it for up to 12 steps, towards 0.12 eV/Å. Atoms tagged 0 stayed where the potentials put them, and those tagged 2 moved as one body. The undoped stacks' and crystalline oxides' values were calculated beforehand in the DFT code, with the same PAW files. A threshold shift is the vacuum step of a blank, which is the same stack with a layer of HfO₂, less this stack's. In trials with Tc alone, no chain of bonds joined the silica to the hafnia in 8 of 11 cells. The shift of such a cell is that of two separate faces with the oxide between them, and not of a bonded gate stack.", "check_against_measurements": "This method missed its check: for six elements, differences between mean shifts were 0.32 V off, where 0.25 was allowed and predicting no change gives 0.44. That supports a large change's direction, and not its size. The other quantities are unchecked. No measured shift was compared for Be. No measured shift was compared for Tc.", "limits": "There is no silicon channel, gate metal or fixed charge, and the layer was put at the interface by hand. The potentials have no explicit long-range electrostatics. PET-MAD's energies favour large dipoles more than r²SCAN's do, so it probably exaggerates differences between layers. The slab's free faces can set its gap. The melt's height is fixed by an assumed volume for each oxide, which the added thickness mostly repeats.", "note": "This is one small glass. Its step scatters from glass to glass by 0.6 to 1.2 V, depending on the layer, so only the mean of many is a prediction. A state's shares are as the DFT code divides it among the atoms, and another division would give other shares.", "zero_of_the_shifts": "The blank only adds HfO₂ to HfO₂, which should shift nothing, yet its vacuum step lies 0.26 ± 0.05 V from that of the stack with no layer, for an unknown cause. So the zero of these shifts is unsure by about that much, and those from the blank were mostly more negative than the measured ones.", "r2SCAN": {"vacuum_step_hafnia_less_silica_eV": -1.954, "slab_gap_eV": 0.517, "highest_filled_state_shares": {"Si": 0.0, "O": 0.39, "Hf": 0.03, "Tc": 0.58, "Be": 0.0}, "lowest_empty_state_shares": {"Si": 0.0, "O": 0.45, "Hf": 0.03, "Tc": 0.52, "Be": 0.0}, "threshold_shift_V": 0.428, "largest_force_left_eV_per_angstrom": 0.486, "dopants": {"Be": {"effective_coordination_number": 3.3, "oxygen_bond_angstrom": 1.633, "share_of_its_oxygens_on_Si": 0.0, "share_of_its_oxygens_on_Hf": 1.0}, "Tc": {"effective_coordination_number": 3.91, "oxygen_bond_angstrom": 1.731, "share_of_its_oxygens_on_Si": 0.0, "share_of_its_oxygens_on_Hf": 0.48}}, "Si_O_Si_bridges": 47, "oxygens_on_one_Si": 2, "O_O_bonds": 1}, "structure_from_the_learned_potentials": {"cell_angstrom": [10.5, 10.5, 31.0], "elements": "Si Si O O Si O Si O Si Si O O O O O O Si O O Si O O Si O O O O O Si O O O O Si O O Si Si O O Si O Si Si O O Si Si O O O O O O Si O O O O O O O Si O O Si O Si Si O O Si O O O Hf Hf O Hf Hf O Hf Hf O O O O O O Hf O O O O O O O O O Hf Hf O O O Hf Hf O O O Hf O O O O Hf O Hf O O Hf Hf O Hf Hf Hf Hf O O O O O Hf O Hf O O O O O Hf O O O Hf Tc O Tc O O O O O O Tc O Be O O O O O O O Tc O Tc O O O O O Be Tc O O", "tags": "1010111100011110001000011011000000011001111000111010100111000110000100011122122211121221221112212221211211121222212111221211212111222211212111221111111111111111111111111111111", "positions_angstrom": [[0.94, 4.224, 11.709], [3.743, 7.962, 6.058], [9.438, 7.773, 12.587], [6.683, 7.696, 7.953], [9.182, 6.382, 11.791], [1.201, 7.792, 9.402], [6.254, 9.638, 11.942], [2.708, 5.618, 9.098], [7.82, 4.75, 7.111], [2.595, 2.684, 7.387], [5.491, 1.182, 6.224], [2.572, 0.698, 12.443], [5.014, 5.482, 12.408], [5.226, 0.23, 12.639], [6.048, 9.85, 10.322], [7.615, 5.301, 8.629], [2.109, 6.927, 8.367], [10.08, 1.79, 8.224], [6.052, 6.751, 10.326], [6.416, 6.373, 8.837], [4.412, 10.348, 8.186], [3.906, 3.559, 7.706], [4.159, 0.345, 6.65], [7.837, 9.902, 12.286], [4.248, 1.202, 10.437], [9.396, 4.462, 6.948], [4.218, 2.831, 12.488], [0.414, 3.543, 10.311], [6.806, 7.455, 6.341], [1.114, 6.364, 7.235], [6.284, 1.548, 8.721], [2.072, 2.208, 8.824], [2.573, 7.153, 5.206], [4.028, 4.717, 8.827], [5.128, 5.672, 8.174], [1.257, 3.122, 12.903], [10.071, 7.996, 9.47], [6.64, 1.864, 7.155], [7.368, 5.939, 6.085], [2.474, 4.804, 11.76], [0.967, 0.826, 12.195], [10.31, 5.282, 12.162], [9.325, 9.285, 12.01], [9.496, 8.738, 6.413], [3.752, 9.564, 5.758], [1.523, 3.654, 6.714], [4.068, 1.252, 12.048], [0.605, 2.138, 9.47], [4.501, 4.116, 10.239], [0.493, 5.216, 5.018], [5.938, 8.097, 12.441], [6.892, 3.44, 6.878], [0.273, 2.05, 13.07], [9.544, 8.254, 7.974], [1.056, 6.641, 5.643], [9.384, 6.704, 10.194], [9.628, 9.242, 10.405], [0.659, 1.002, 10.61], [3.296, 7.754, 7.622], [2.926, 1.389, 6.497], [8.011, 1.134, 6.758], [0.038, 10.105, 12.703], [4.042, 4.305, 11.785], [10.473, 7.84, 5.461], [5.292, 7.533, 5.725], [9.605, 1.288, 6.73], [10.063, 10.273, 6.348], [5.271, 0.47, 9.42], [0.107, 3.94, 6.01], [7.954, 8.522, 5.871], [10.096, 2.412, 5.621], [6.153, 6.555, 11.919], [9.019, 10.125, 19.993], [8.175, 7.251, 21.399], [1.944, 3.958, 24.165], [8.664, 0.456, 25.547], [7.089, 2.683, 20.52], [4.662, 7.462, 23.972], [3.417, 0.459, 25.557], [6.078, 2.208, 24.446], [9.058, 2.586, 16.256], [2.174, 1.856, 20.67], [3.802, 9.052, 19.225], [9.914, 3.961, 23.961], [0.753, 2.183, 22.287], [9.913, 0.46, 23.965], [4.713, 2.212, 25.923], [0.932, 0.281, 20.471], [4.663, 0.462, 23.969], [0.83, 5.709, 24.447], [7.075, 9.085, 18.467], [0.42, 8.754, 22.226], [8.141, 4.463, 21.286], [9.912, 7.46, 23.962], [1.943, 7.461, 24.167], [6.53, 0.6, 20.566], [9.961, 2.211, 25.921], [7.521, 9.21, 25.971], [7.52, 5.704, 25.976], [7.333, 9.122, 20.681], [6.078, 9.209, 24.449], [3.52, 2.138, 22.131], [5.549, 3.923, 20.359], [2.27, 2.209, 25.982], [4.771, 7.409, 21.875], [9.846, 0.346, 21.803], [3.386, 4.848, 17.581], [2.271, 9.209, 25.981], [0.509, 6.461, 17.26], [3.415, 7.459, 25.558], [7.192, 0.458, 24.155], [4.663, 3.966, 23.971], [1.943, 0.459, 24.168], [5.513, 8.056, 20.12], [0.83, 2.208, 24.45], [6.013, 2.35, 22.338], [1.847, 4.524, 18.908], [3.339, 5.977, 21.988], [9.962, 9.205, 25.921], [8.666, 7.455, 25.548], [10.03, 3.822, 21.622], [7.519, 2.206, 25.97], [4.961, 0.652, 21.869], [1.586, 7.129, 21.393], [0.829, 9.208, 24.45], [0.22, 9.831, 18.823], [7.193, 3.959, 24.156], [3.137, 8.44, 21.136], [2.743, 3.882, 20.553], [0.137, 1.066, 17.794], [7.189, 7.457, 24.163], [3.415, 3.958, 25.558], [9.962, 5.706, 25.918], [8.666, 3.956, 25.546], [8.461, 9.462, 22.369], [10.392, 7.904, 19.726], [4.712, 5.71, 25.933], [0.593, 3.84, 17.339], [2.27, 5.709, 25.978], [4.329, 4.087, 21.855], [4.85, 6.091, 15.465], [0.54, 5.576, 22.231], [4.714, 9.211, 25.927], [6.076, 5.706, 24.454], [7.825, 9.271, 16.913], [6.504, 3.742, 15.772], [9.908, 2.68, 17.929], [6.01, 5.78, 22.257], [4.471, 10.4, 17.704], [5.756, 2.255, 18.438], [3.742, 0.389, 20.259], [0.523, 2.97, 19.803], [7.201, 8.182, 15.801], [9.979, 6.589, 18.588], [8.431, 2.86, 18.876], [7.498, 5.854, 21.574], [7.507, 0.328, 16.367], [4.27, 2.169, 16.15], [9.578, 9.06, 17.205], [8.397, 6.67, 18.041], [10.128, 5.121, 19.531], [2.849, 2.25, 18.534], [6.085, 5.59, 17.858], [4.332, 1.648, 17.726], [5.758, 9.244, 22.33], [4.651, 6.03, 17.124], [2.019, 9.162, 18.488], [7.653, 5.951, 12.174], [4.185, 7.615, 17.712], [7.864, 2.712, 13.609], [1.932, 6.348, 19.614], [9.278, 8.071, 22.46], [8.029, 3.529, 15.072], [8.814, 2.066, 21.553], [8.75, 5.035, 14.826]]}, "structure_after_r2SCAN": {"cell_angstrom": [10.5, 10.5, 31.0], "elements": "Si Si O O Si O Si O Si Si O O O O O O Si O O Si O O Si O O O O O Si O O O O Si O O Si Si O O Si O Si Si O O Si Si O O O O O O Si O O O O O O O Si O O Si O Si Si O O Si O O O Hf Hf O Hf Hf O Hf Hf O O O O O O Hf O O O O O O O O O Hf Hf O O O Hf Hf O O O Hf O O O O Hf O Hf O O Hf Hf O Hf Hf Hf Hf O O O O O Hf O Hf O O O O O Hf O O O Hf Tc O Tc O O O O O O Tc O Be O O O O O O O Tc O Tc O O O O O Be Tc O O", "tags": "1010111100011110001000011011000000011001111000111010100111000110000100011122122211121221221112212221211211121222212111221211212111222211212111221111111111111111111111111111111", "positions_angstrom": [[0.946, 4.223, 11.711], [3.743, 7.962, 6.058], [9.442, 7.774, 12.582], [6.683, 7.696, 7.953], [9.193, 6.381, 11.782], [1.208, 7.803, 9.398], [6.254, 9.638, 11.932], [2.708, 5.617, 9.097], [7.82, 4.75, 7.111], [2.595, 2.684, 7.387], [5.491, 1.182, 6.224], [2.574, 0.702, 12.439], [5.033, 5.474, 12.376], [5.229, 0.227, 12.637], [6.046, 9.85, 10.318], [7.615, 5.301, 8.629], [2.109, 6.927, 8.367], [10.08, 1.79, 8.224], [6.063, 6.773, 10.32], [6.416, 6.373, 8.837], [4.412, 10.348, 8.186], [3.906, 3.559, 7.706], [4.159, 0.345, 6.65], [7.838, 9.897, 12.268], [4.248, 1.2, 10.435], [9.396, 4.462, 6.948], [4.226, 2.828, 12.479], [0.418, 3.547, 10.313], [6.806, 7.455, 6.341], [1.114, 6.364, 7.235], [6.284, 1.548, 8.721], [2.072, 2.208, 8.824], [2.573, 7.153, 5.206], [4.028, 4.717, 8.827], [5.128, 5.672, 8.174], [1.261, 3.114, 12.902], [10.079, 7.997, 9.465], [6.64, 1.864, 7.155], [7.368, 5.939, 6.085], [2.48, 4.8, 11.764], [0.968, 0.824, 12.192], [10.314, 5.281, 12.177], [9.328, 9.286, 12.001], [9.496, 8.738, 6.413], [3.752, 9.564, 5.758], [1.523, 3.654, 6.714], [4.071, 1.251, 12.044], [0.604, 2.142, 9.47], [4.496, 4.105, 10.232], [0.493, 5.216, 5.018], [5.94, 8.099, 12.439], [6.892, 3.44, 6.878], [0.282, 2.049, 13.072], [9.544, 8.254, 7.974], [1.056, 6.641, 5.643], [9.402, 6.702, 10.19], [9.631, 9.239, 10.401], [0.66, 1.007, 10.61], [3.296, 7.754, 7.622], [2.926, 1.389, 6.497], [8.011, 1.134, 6.758], [0.038, 10.104, 12.703], [4.048, 4.299, 11.777], [10.473, 7.84, 5.461], [5.292, 7.533, 5.725], [9.605, 1.288, 6.73], [10.063, 10.273, 6.348], [5.271, 0.472, 9.418], [0.107, 3.94, 6.01], [7.954, 8.522, 5.871], [10.096, 2.412, 5.621], [6.162, 6.56, 11.906], [8.687, 9.848, 19.618], [7.859, 7.04, 21.083], [1.598, 3.762, 23.778], [8.317, 0.261, 25.16], [6.774, 2.486, 20.184], [4.316, 7.267, 23.585], [3.07, 0.263, 25.17], [5.731, 2.013, 24.059], [8.663, 2.324, 15.863], [1.837, 1.65, 20.282], [3.461, 8.848, 18.802], [9.568, 3.766, 23.574], [0.43, 1.988, 21.905], [9.567, 0.264, 23.578], [4.366, 2.017, 25.536], [0.582, 0.085, 20.078], [4.316, 0.267, 23.582], [0.484, 5.513, 24.06], [6.531, 9.262, 18.034], [0.089, 8.607, 21.873], [7.797, 4.26, 20.934], [9.565, 7.265, 23.575], [1.597, 7.265, 23.78], [6.21, 0.409, 20.22], [9.615, 2.016, 25.534], [7.175, 9.014, 25.584], [7.174, 5.509, 25.589], [6.992, 8.909, 20.294], [5.731, 9.013, 24.062], [3.182, 1.93, 21.742], [5.208, 3.678, 19.96], [1.924, 2.014, 25.595], [4.414, 7.201, 21.478], [9.515, 0.114, 21.416], [2.993, 4.625, 17.192], [1.925, 9.014, 25.594], [-0.403, 6.294, 16.81], [3.069, 7.264, 25.172], [6.846, 0.263, 23.768], [4.316, 3.771, 23.584], [1.596, 0.264, 23.782], [5.206, 7.847, 19.737], [0.484, 2.013, 24.063], [5.662, 2.157, 21.972], [1.447, 4.338, 18.544], [3.002, 5.763, 21.58], [9.616, 9.01, 25.534], [8.32, 7.26, 25.161], [9.695, 3.626, 21.25], [7.173, 2.011, 25.583], [4.622, 0.447, 21.475], [1.206, 6.953, 20.935], [0.483, 9.013, 24.063], [-0.124, 9.683, 18.401], [6.847, 3.764, 23.769], [2.797, 8.219, 20.718], [2.424, 3.653, 20.127], [-0.287, 0.854, 17.386], [6.843, 7.261, 23.776], [3.069, 3.763, 25.171], [9.615, 5.511, 25.531], [8.319, 3.761, 25.159], [8.095, 9.266, 22.005], [10.171, 7.683, 19.389], [4.366, 5.514, 25.546], [0.263, 3.634, 16.941], [1.923, 5.514, 25.591], [3.986, 3.881, 21.452], [4.357, 5.851, 15.042], [0.218, 5.388, 21.832], [4.368, 9.016, 25.54], [5.729, 5.511, 24.067], [7.362, 9.009, 16.543], [6.075, 3.333, 15.183], [9.533, 2.548, 17.563], [5.673, 5.581, 21.87], [3.972, 10.201, 17.209], [5.289, 2.042, 17.903], [3.408, 0.166, 19.871], [0.158, 2.789, 19.443], [6.745, 7.709, 15.685], [9.364, 6.469, 18.313], [8.044, 2.595, 18.509], [7.159, 5.654, 21.205], [7.185, -0.128, 15.602], [3.743, 1.977, 15.648], [9.078, 8.74, 16.985], [7.692, 6.732, 18.274], [9.746, 4.939, 19.133], [2.432, 1.993, 18.122], [5.728, 5.207, 17.306], [3.865, 1.444, 17.215], [5.406, 9.038, 21.946], [4.272, 5.761, 16.702], [1.679, 8.951, 18.107], [7.662, 5.958, 12.152], [3.905, 7.346, 17.353], [7.862, 2.859, 13.132], [1.648, 6.139, 19.185], [8.897, 7.873, 22.102], [7.708, 3.398, 14.725], [8.494, 1.861, 21.19], [8.276, 4.988, 14.876]]}, "run_times": ["melt and quench of 2 cells with the learned potential PET-MAD, 64 runs (175 atoms): 2,237 to 7,540 s each on 4 vCPUs (AMD EPYC, Intel Xeon).", "r²SCAN relaxation, 126 runs (175 atoms): 213 to 1,659 s each on 16 vCPUs (AMD EPYC, Intel Xeon).", "HSE06 single point, 3 runs (175 atoms): 982 to 1,616 s each on 16 vCPUs (AMD EPYC, Intel Xeon)."]}